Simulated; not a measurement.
{"formula": "Sc2Rh5SnSi2", "space_group": "P4/mbm", "property": "Mössbauer parameters", "of": {"nucleus": "119Sn"}, "method": {"name": "r²SCAN", "program": "dft", "known_error": "In our tests its isomer shifts missed 27 measured ones by 0.12 mm/s on average, and its splittings were typically a quarter off, and too large for tin(II)."}, "notes": ["The parameters are for atoms at rest. Velocities are for the γ ray of 23.87 keV. The splitting has the sign of eQVzz, for the excited level's tabulated quadrupole moment Q of −132 mb (Stone, IAEA, INDC(NDS)-0833, 2021).", "The isomer shift is against CaSnO₃ or SnO₂, from the density at the nucleus by a straight line that is fitted to the measured shifts of 27 sites. How well it ranks similar crystals hasn't been tested.", "Spin–orbit coupling is left out, which can move the gradients at and beside Sn. In our tests it moved some heavy elements' by next to nothing, and Bi's in Bi₂Se₃ by over half."], "values": {"sites": {"Sn": {"isomer_shift_mm_per_s": 1.45, "quadrupole_splitting_mm_per_s": -0.18, "Vzz_1e21_V_per_m2": 2.14, "asymmetry": 0, "Vzz_axis": "along c"}}}, "structure": {"cell": {"a": 9.442, "c": 3.495}, "sites": [["Sc", "4g", 0.1743, 0.6743, 0], ["Rh", "2c", 0, 0.5, 0.5], ["Rh", "8j", 0.0718, 0.2139, 0.5], ["Sn", "2a", 0, 0, 0], ["Si", "4g", 0.3768, 0.8768, 0]], "relaxed_in": "r²SCAN", "starting_structure": "a calculated one from the Alexandria database"}, "ground_state": {"method": "r²SCAN", "program": "dft", "energy_above_hull_meV_per_atom": 21, "magnetic_order": "none"}, "notes_on_the_results": {"notes": ["By Löwdin's projections, Sn's valence shell holds 1.34 s and 2.84 p electrons, of which the p orbital along the axis of Vzz holds 0.89 electrons, and the two across it 0.97 each on average. These counts move charge from anions to cations, so they compare only between sites with like neighbours, and to about 0.03 electron. In our tests an imbalance of under 0.2 electron followed the gradient poorly. In a few test crystals an s electron was worth about +3.6 mm/s of shift, and a p electron −0.4."]}, "run_times": {"this_property": ["r²SCAN single point with electric field gradients, 2 runs (20 atoms): 23 s (600 k-points) and 24 s (288 k-points) on 16 vCPUs (Intel Xeon).", "r²SCAN single point (20 atoms, 288 k-points): 23 s on 16 vCPUs (Intel Xeon).", "Together these used 19 vCPU-minutes."]}}